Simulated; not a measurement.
{"formula": "Ti2SnTaO8", "space_group": "Cmmm", "property": "magnetic ground state among collinear orders", "method": {"name": "r²SCAN+U (U = 1.4 eV on Ti)", "program": "dft", "known_error": "On oxides and halides with a U in our tests, it told rightly whether a magnet has a net moment or is an antiferromagnet in 158 of 184, missed measured ordered moments by 0.3 μB on average, and gave an order to 10 of 11 that really have none. Its competing phases and elements may have used any of our builds. Put on one zero, their energies agreed within 0.13 meV per atom in nine of ten, but about one magnetic run in fifty ended in another state."}, "notes": ["The moments are spins alone, and a site's is that within a sphere whose radius is about 0.4 of its atom's shortest bond.", "The values with spin–orbit coupling rest on a further run, with no atom moved and the spins started along c. All the others leave it out.", "A U can give moments to a compound with one d electron that really has none, as it does the metal SrVO₃, and VO₂, whose ions really pair."], "caution": "Some of these results are doubtful; see the notes after them.", "structure": {"cell": {"a": 6.606, "b": 6.658, "c": 6.165}, "sites": [["Ti", "4k", 0, 0, 0.2489], ["Sn", "2b", 0.5, 0, 0], ["Ta", "2c", 0.5, 0, 0.5], ["O", "4g", 0.1933, 0, 0], ["O", "4h", 0.2, 0, 0.5], ["O", "8n", 0, 0.3004, 0.2602]], "relaxed_in": "r²SCAN+U (U = 1.4 eV on Ti)", "starting_structure": "a calculated one from the Alexandria database"}, "values": {"magnetic_order": "antiferromagnetic", "kind_of_order_is_decided_in_this_method": true, "net_moment_μB_per_formula_unit": 0.0, "site_moments_μB": {"Ti": [0.34, -0.34]}, "with_spin_orbit": {"sizes_of_spin_moments_μB": {"Ti": 0.34}}, "without_it_on_the_same_k_points": {"sizes_of_spin_moments_μB": {"Ti": 0.34}}, "list_of_orders": [{"order": "spins opposed in none of the Ti–Ti pairs at 3.04 Å, all at 3.13 Å and none at 4.69 Å", "energy_meV_per_magnetic_atom": -2.8}, {"order": "parallel spins", "energy_meV_per_magnetic_atom": 0}, {"order": "spins opposed in none of the Ti–Ti pairs at 3.04 Å, none at 3.13 Å and all at 4.69 Å", "energy_meV_per_magnetic_atom": 1.6}, {"order": "the ground state's order (spins opposed in half of the Ti–Ti pairs at 3.04 Å, half at 3.13 Å and 3/4 at 4.69 Å)", "energy_meV_per_magnetic_atom": 10.3}, {"order": "spins opposed in all of the Ti–Ti pairs at 3.04 Å, none at 3.13 Å and half at 4.69 Å", "energy_meV_per_magnetic_atom": 24}]}, "ground_state": {"method": "r²SCAN+U", "program": "dft", "energy_above_hull_meV_per_atom": 66}, "notes_on_the_results": {"notes": ["By their coarse meshes of k-points, the list's energies can be several meV off.", "Spins are opposed in half of the Ti–Ti pairs at 3.07 Å and in half at 3.10 Å.", "This is the lowest state found from 11 collinear starts. The list's distances and energies, per Ti, are from rougher runs with fewer k-points, on the structure to which parallel spins first relaxed. With the two compared states relaxed and with the full k-points, this state lies 4.5 meV per Ti below parallel spins. The order that is lowest in the list has no final run to set against this one, so the pattern of the opposed spins is in doubt. The list leaves out further states, from +30 up. In the list, the states at 0 and +1.6 are metals.", "Parallel spins gain 19.1 meV per Ti by a distortion that changes the crystal's symmetry, to which an opposed order led, and the comparison allows for that.", "In its magnetic order, a distortion shifts atoms by up to 0.07 Å, which is averaged out in the structure that is given. Before that averaging, half of Ti has 6 O (2 at 2.00, 2 at 2.01 and 2 at 2.02 Å) and half has 6 O (2 at 1.97, 2 at 2.00 and 2 at 2.07 Å)."]}}